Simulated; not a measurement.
{"formula": "HoBi", "space_group": "Fm-3m", "property": "Seebeck coefficient against doping and temperature", "of": {"carriers": "electrons"}, "method": {"name": "Boltzmann equation at a constant relaxation time, on r²SCAN's bands with spin–orbit coupling and without rVV10", "program": "VASP 6.6.1 and BoltzTraP2 26.3.1", "known_error": "In our tests on six undoped semimetals at 300 K, it had the wrong sign in four, and missed the measured coefficients by 9 to 177 μV/K. In later tests with our DFT code on ScAs and WSi₂, whose bands overlap by over 1 eV, it had the right signs, and missed their small coefficients by up to 7 μV/K. Our only test on a doped crystal whose bands overlap by over 0.1 eV in r²SCAN was Cu₃SbSe₄, which is really a semiconductor, and there it missed measured coefficients by up to 340 μV/K."}, "notes": ["The bands are VASP's, with its own PAW files, since our DFT code can't give spin–orbit coupling with the PAW files that we made to hold 4f in the core. So their gap without the coupling can differ from the ground state's.", "Each mass is that of one parabolic band with as many electrons and the same conductivity or Seebeck coefficient. Those are of the electrons alone, and count the undoped crystal's own among them.", "While one sign of carrier conducts, the coefficient depends on how the relaxation time changes with energy, and not on its length. The second set of values has scattering in proportion to the density of states, which in doped crystals missed measurements by more, nearly always falling short, and sometimes had the wrong sign. Among undoped semimetals it had the measured sign in CoSi, NbP, NbAs, TaAs and ScAs, but on r²SCAN's bands not in Fe₂VAl.", "Doping only moves the Fermi level in the static crystal's bands, which is crude at 10²¹ per cm³. Phonon drag and polarons are left out, and whether the crystal can be so doped or so heated isn't calculated.", "The remaining notes are on the crystal's structure and ground state.", "Ho is calculated as trivalent, with its 4f electrons held in the core, so their moment and levels are left out. Its PAW file is pslibrary's, regenerated with an added f projector that was set by agreement with VASP.", "The ground state's values with spin–orbit coupling are our DFT code's without it, plus the changes that VASP finds in r²SCAN, since our DFT code can't add it with our PAW files that hold 4f electrons in the core."], "caution": "Some of these results are doubtful; see the notes after them.", "structure": {"cell": {"a": 6.24}, "sites": [["Ho", "4a", 0, 0, 0], ["Bi", "4b", 0.5, 0.5, 0.5]], "relaxed_in": "r²SCAN+rVV10", "starting_structure": "a measured one from the Crystallography Open Database"}, "values": {"net_doping_per_cm3": [1e+18, 1e+19, 1e+20, 1e+21], "seebeck_coefficient_microvolt_per_K": {"300 K": [-6, -6, -7, -8], "600 K": [-12, -12, -13, -17], "900 K": [-17, -18, -18, -24]}, "seebeck_coefficient_with_scattering_by_density_of_states_microvolt_per_K": {"300 K": [1, 1, 1, 0], "600 K": [1, 1, 1, -1], "900 K": [2, 1, 1, 0]}, "conductivity_over_relaxation_time_1e18_per_ohm_m_s": {"300 K": [140, 140, 140, 170], "600 K": [140, 140, 140, 170], "900 K": [140, 140, 140, 170]}, "undoped_seebeck_coefficient_microvolt_per_K": {"300 K": -6, "600 K": -12, "900 K": -17}, "undoped_seebeck_coefficient_with_scattering_by_density_of_states_microvolt_per_K": {"300 K": 1, "600 K": 1, "900 K": 2}, "undoped_conductivity_over_relaxation_time_1e18_per_ohm_m_s": {"300 K": 140, "600 K": 140, "900 K": 140}, "undoped_carriers_of_each_sign_per_cm3": {"300 K": 6.3e+20, "600 K": 6.5e+20, "900 K": 6.7e+20}, "fermi_level_above_the_conduction_band_bottom_eV": {"300 K": [0.49, 0.49, 0.51, 0.68], "600 K": [0.48, 0.49, 0.51, 0.68], "900 K": [0.48, 0.48, 0.5, 0.67]}, "conductivity_mass_in_electron_masses": {"300 K": [0.25, 0.26, 0.26, 0.32], "600 K": [0.26, 0.26, 0.27, 0.32], "900 K": [0.27, 0.27, 0.28, 0.33]}, "seebeck_mass_in_electron_masses": {"300 K": [0.58, 0.58, 0.59, 0.7], "600 K": [0.59, 0.59, 0.6, 0.71], "900 K": [0.6, 0.6, 0.61, 0.71]}, "highest_power_factor_over_relaxation_time_1e10_W_per_m_K2_s": {"300 K": 1.2, "600 K": 4.7, "900 K": 9.9}, "doping_at_that_power_factor_per_cm3": {"300 K": 1e+21, "600 K": 1e+21, "900 K": 1e+21}, "seebeck_coefficient_at_that_power_factor_microvolt_per_K": {"300 K": -8, "600 K": -17, "900 K": -24}, "overlap_of_these_bands_eV": 1.48}, "ground_state": {"method": "r²SCAN+rVV10", "program": "our DFT code", "energy_above_hull_meV_per_atom": 0, "magnetic_order_without_4f_moments": "none"}, "notes_on_the_results": {"notes": ["The undoped crystal's own electrons and holes change the coefficient by 10 μV/K or more up to 10²¹ per cm³ at 300 K, up to 10²¹ at 600 K and up to 10²¹ at 900 K, and the second set's often at heavier doping and lower temperature too. Those values hang on the overlap, and on giving electrons and holes the same relaxation time. r²SCAN can close a real gap. In our DFT code and without spin–orbit coupling, HSE06 gives these bands no gap.", "The bands have an overlap of 1.48 eV, against an overlap of 1.04 eV without spin–orbit coupling. A narrow gap or an overlap can change much with the method, and these results with it. The 4f electrons of Ho are held in the core. That leaves out their moments, which would scatter the carriers, and their levels, which may lie in the gap and trap them.", "Within 0.3 eV of their bottom, the conduction bands have minima at X (3 valleys). Valleys with a barrier of under 15 meV between them count as one.", "BoltzTraP2 interpolated the bands from 623 k-points that symmetry leaves distinct, and misses further points in and around the overlap by about 1 meV.", "If the real crystal has a gap, even HSE06 may leave it too narrow or closed, since the structure was relaxed without one, which can move the bonds that set it.", "The undoped values hang on the overlap, and the coefficient above all on the assumption that electrons and holes have the same relaxation time. At 300, 600 and 900 K the two sets disagree even in its sign, so the bands alone don't settle it.", "The highest power factor is sought among the dopings of 10¹⁷ to 10²¹ per cm³ that give the coefficient the carriers' own sign, and leave the Fermi level within 0.5 eV of the overlap. At 300, 600 and 900 K it is still rising at one of those limits. At 300, 600 and 900 K its coefficient is under 100 μV/K in size, so the carriers' own conduction of heat would leave a poor thermoelectric."]}, "run_times": {"this_property": ["VASP, r²SCAN single point, 2 runs (2 atoms): 12 s (4×4×4 k-mesh, light settings) and 36 s (12×12×12 k-mesh) on 4 vCPUs (AMD EPYC).", "VASP, r²SCAN single point with band energies (2 atoms, 9×9×9 k-mesh, bands at 72 k-points): 52 s on 4 vCPUs (AMD EPYC).", "VASP, r²SCAN+SOC single point with band energies, 4 runs (2 atoms, 1,024 k-points): from 5.8 min (bands at 35 k-points) to 25 min (bands at 243 k-points) on 4 vCPUs, summing to 58 min.", "BoltzTraP2, band interpolation and Boltzmann transport (2 atoms, 8 bands, 623 irreducible k-points): 42 s on 4 vCPUs (AMD EPYC).", "BoltzTraP2, band interpolation and search for valleys (2 atoms, 8 bands, 623 irreducible k-points): 39 s on 4 vCPUs (AMD EPYC).", "Together these used 4.0 vCPU-hours."]}}